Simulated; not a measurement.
{"formula": "Hg2ZrS2", "space_group": "P-3m1", "property": "refractive index and optical absorption", "method": {"name": "r²SCAN+rVV10 by independent particles, moved to HSE06's gap, without excitons, local fields, phonons or spin–orbit coupling", "program": "dft", "known_error": "In our tests on 54 crystals with direct gaps over 1.2 eV, it missed the refractive index measured below the gap by 3% on average, while Abbe numbers were about a quarter too high, and absorption near the edge was often only half the measured."}, "notes": ["Local fields would lower the index and the absorption most for light polarised perpendicular to its layers. In our tests on four layered semiconductors, that index less the one within the layers was 0.2 to 0.6 too high, so a large birefringence may be half the real one, and a small one many times too small or of the wrong sign. If p, d or f levels of Hg form a band edge, spin–orbit coupling mixes them, which can brighten a weak or forbidden transition, though not one that parity forbids.", "Coordinates of k are in the reciprocal axes of the conventional cell."], "caution": "Some of these results are doubtful; see the notes after them.", "structure": {"cell": {"a": 3.618, "c": 11.072}, "sites": [["Hg", "2d", "1/3", "2/3", 0.387], ["Zr", "1a", 0, 0, 0], ["S", "2d", "1/3", "2/3", 0.8663]], "relaxed_in": "r²SCAN+rVV10", "starting_structure": "a calculated one from the Alexandria database"}, "values": {"refractive_index_at_long_wavelengths": 3.91, "electronic_permittivity": 15.3, "refractive_index_at_589_nm": 3.99, "refractive_index_at_589_nm_by_polarisation": {"across c": 4.27, "along c": 3.41}, "birefringence_at_long_wavelengths": 0.527, "birefringence_at_589_nm": 0.864, "abbe_number": null, "onset_of_direct_absorption_at_1_per_μm_eV": 0.49, "onset_above_band_gap_eV": 0.14, "onset_of_direct_absorption_at_10_per_μm_eV": 1.5, "direct_absorption_at_589_nm_per_μm": 9.3, "efficiency_of_an_ideal_solar_cell_0.5_μm_thick_by_direct_absorption_percent": 7.2}, "ground_state": {"method": "r²SCAN+rVV10", "program": "dft", "energy_above_hull_meV_per_atom": 40, "magnetic_order": "none"}, "notes_on_the_results": {"notes": ["Every transition is moved up by 0.13 eV, which makes the least direct gap 0.49 eV, as in HSE06. The band gap in HSE06 is 0.35 eV, and without phonons nothing is absorbed between the two.", "The transition across r²SCAN+rVV10's least direct gap, at a point near k = (0, 0.42, 0.44), is weak: its Kane energy 2|p|²/m is 0.56 eV, as a mean over polarisations (0.26 across c and 1.2 along c). The first transition at that point whose mean Kane energy is 1 eV or more lies 1.81 eV higher.", "The polarisations' onsets lie close together: their spread, from where one reaches 1 per μm to where all do, is 0.02 eV.", "Up to 7 eV, the mean ε₂, smoothed by 0.1 eV, has 6 peaks, of which the lowest in energy and the most prominent are 6.7 at 0.9 eV, 19 at 2.6 eV, 12 at 3.6 eV and 7.6 at 4.4 eV.", "Light of 589 nm lies above the direct gap, so the index there is the real part of a complex one, which we haven't tested and which can change fast with the wavelength. The mean index rises by 0.6486 from 656 to 486 nm, for an Abbe number of 4.6, which doesn't count, since the crystal absorbs at or near those wavelengths.", "Sunlight (AM1.5G) offers 67.7 mA/cm² above the band gap of 0.35 eV, of which a film 500 nm thick on a mirror, with no reflection at its front, absorbs 66.6 by direct transitions. With only the radiative loss of a perfect absorber with that gap, a film's efficiency would be 7.2%.", "The onsets share the error of HSE06's gap. In our tests on 27 semiconductors to which it gave under 1 eV, HSE06 missed the measured gap by 0.2 eV on average.", "The remaining notes are on the crystal's structure and ground state.", "The crystal's relaxation began in space group C2/m with 5 atoms in the primitive cell, and ended within 0.03 Å of the higher symmetry of space group P-3m1.", "In r²SCAN+rVV10, a gap as narrow as this crystal's is often half the real one, or less."]}, "run_times": {"this_property": ["HSE06 single point with band energies, 3 runs (5 atoms, 128 k-points): from 16 s (bands at 6 k-points) to 26 s (bands at 16 k-points) on 16 vCPUs (AMD EPYC), summing to 60 s.", "r²SCAN+rVV10 single point with independent-particle optics (5 atoms, 240 k-points, 61 bands, k·p interpolation between the k-points): 50 s on 4 vCPUs (Intel Xeon).", "r²SCAN+rVV10 single point with independent-particle optics (5 atoms, 240 k-points, 1 k-point for the optics, 13 empty bands): 27 s on 4 vCPUs (Intel Xeon).", "Together these used 21 vCPU-minutes."]}}